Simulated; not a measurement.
{"formula": "SrIr2Sn2", "space_group": "P4/nmm", "property": "electric field gradients and quadrupole couplings", "method": {"name": "r²SCAN", "program": "dft", "known_error": "These runs use's own PAW data, which differ from the ground state's."}, "notes": ["The gradients are for atoms at rest. Vzz is the tensor's principal value of largest size. A coupling is the size of eQVzz/h, for the isotope's tabulated quadrupole moment Q (Stone, IAEA, INDC(NDS)-0833, 2021). A site's number counts its element's sites in the structure's order.", "Spin–orbit coupling is left out, which can move the gradients at and beside Ir and Sn. In our tests it moved some heavy elements' by next to nothing, and Bi's in Bi₂Se₃ by over half."], "caution": "Some of these results are doubtful; see the notes after them.", "values": {"sites": {"Sr": {"Vzz_1e21_V_per_m2": 1.92, "asymmetry": 0.0, "isotope": "87Sr", "quadrupole_coupling_size_MHz": 14.2, "highest_NQR_line_MHz": 2.36}, "Ir1": {"Vzz_1e21_V_per_m2": 6.54, "asymmetry": 0.0, "Vzz_axis": "along c", "isotope": "191Ir", "quadrupole_coupling_size_MHz": 129, "highest_NQR_line_MHz": 64.6}, "Ir2": {"Vzz_1e21_V_per_m2": -10.4, "asymmetry": 0.0, "Vzz_axis": "along c (towards a neighbouring Sn)", "isotope": "191Ir", "quadrupole_coupling_size_MHz": 205, "highest_NQR_line_MHz": 103}, "Sn1": {"Vzz_1e21_V_per_m2": -8.3, "asymmetry": 0.0}, "Sn2": {"Vzz_1e21_V_per_m2": -7.97, "asymmetry": 0.0}}}, "structure": {"origin_choice": 2, "cell": {"a": 4.506, "c": 10.946}, "sites": [["Sr", "2c", 0.25, 0.25, 0.2436], ["Ir", "2a", 0.75, 0.25, 0], ["Ir", "2c", 0.25, 0.25, 0.6304], ["Sn", "2b", 0.75, 0.25, 0.5], ["Sn", "2c", 0.25, 0.25, 0.8725]], "relaxed_in": "r²SCAN", "starting_structure": "a calculated one from the Open Quantum Materials Database"}, "ground_state": {"method": "r²SCAN", "program": "dft", "energy_above_hull_meV_per_atom": 0, "magnetic_order": "none"}, "notes_on_the_results": {"notes": ["By Löwdin's projections in the DFT code, Ir1's d orbitals hold 8.20 electrons, and dxy + dx²−y² − (dxz + dyz)/2 − dz² is −0.23, with z along the axis of Vzz; Ir2's d orbitals hold 8.29 electrons, and dxy + dx²−y² − (dxz + dyz)/2 − dz² is +0.02, with z along the axis of Vzz. These counts move charge from anions to cations, so they compare only between sites with like neighbours, and to about 0.03 electron. A positive imbalance makes Vzz more positive, but uneven p orbitals, which aren't counted, often outweigh it.", "The gradient at Ir1 and Ir2 is less sure than the known error says.", "At Sr, Sn1 and Sn2, a coarser mesh of k-points may change the gradient by up to a quarter, or by 0.04 × 10²¹ V/m² where it is small.", "The remaining notes are on the crystal's structure and ground state.", "Learned potentials relaxed some other structures of this formula and put them higher, and DFT didn't calculate them, so one may still be lower."]}, "run_times": {"this_property": ["r²SCAN single point with electric field gradients (10 atoms, 1,690 k-points): 1.7 min on 4 vCPUs (Intel Xeon).", "r²SCAN single point with electric field gradients on a coarser k-mesh as a check (10 atoms, 784 k-points): 68 s on 4 vCPUs (Intel Xeon).", "r²SCAN single point (10 atoms, 384 k-points): 33 s on 4 vCPUs (AMD EPYC).", "Together these used 13 vCPU-minutes."]}}